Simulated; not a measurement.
{"formula": "Pd(SO4)2", "space_group": "C2/m", "property": "phonon spectrum", "method": {"name": "harmonic phonons by finite displacements in r²SCAN+rVV10", "program": "The DFT code for the forces and phonopy 4.13 for the interpolation, with our own scripts for the force constants and sums", "known_error": "In our tests of r²SCAN on insulators without moments, the highest optical frequency at Γ, without any longitudinal shift, was typically 1.3% from the measured one (91 crystals) and the entropy at 298 K 1.2% (62), with nine in ten within about 6 and 4%, but one soft polar mode was 30% too low."}, "notes": ["The force constants are from frozen waves at 6 distinct wavevectors, on a superlattice that is at least 9 Å across.", "The LO–TO splitting is from Born charges and ε∞ found by perturbation theory with r²SCAN.", "The optical frequencies at Γ are without the shift of the longitudinal modes.", "The sums over the modes are given whether or not the crystal survives to each temperature, and leave out anharmonicity and thermal expansion.", "An instability between the calculated wavevectors could be missed, as could a weak one to a uniform strain.", "The Debye temperature is that of a Debye spectrum with the same mean frequency, and can lie far from the usual one, which rests on the sound waves.", "The dispersion's lines are in the reciprocal axes of the conventional cell, and run from Γ up to the wave that doubles the primitive cell. A point with * is interpolated, which is least sure for the lowest branches, and can make a real mode imaginary. At ζ = 0 the longitudinal modes have their shift for that direction. On a superlattice under 10 Å across, a low mode with * can be off by half or more, as one was in our test of HfVGe. Here the interpolation may well make the lowest modes too soft.", "Wavevectors q are in the reciprocal axes of the conventional cell.", "The remaining notes are on the crystal's structure and ground state.", "In our tests on compounds of Rh, Ir, Pd, Pt or Au with oxygen or a halogen, the gap in r²SCAN+rVV10 was typically 30 to 50% narrower than HSE06's, which may itself be too wide."], "caution": "Some of these results are doubtful; see the notes after them.", "structure": {"cell": {"a": 9.518, "b": 6.59, "c": 4.55, "beta": 100.8}, "sites": [["Pd", "2a", 0, 0, 0], ["S", "4i", 0.1966, 0, 0.6576], ["O", "4i", 0.1748, 0, 0.321], ["O", "4i", 0.3467, 0, 0.7636], ["O", "8j", 0.115, 0.1754, 0.7654]], "relaxed_in": "r²SCAN+rVV10", "starting_structure": "a calculated one from the Alexandria database"}, "values": {"has_imaginary_modes": false, "highest_frequency_cm-1": 1351, "optical_frequencies_at_gamma_cm-1": [85, 138, 171, 173, 218, 221, 250, 287, 296, 310, 358, 378, 403, 428, 540, 542, 559, 577, 585, 594, 633, 657, 900, 902, 903, 947, 967, 1022, 1320, 1321], "highest_longitudinal_frequency_at_gamma_cm-1": 1348, "frequencies_at_zone_boundary_cm-1": {"q = (1/2, 1/2, 0)": [23, 41, 62, 68, 141, 172, 177, 215, 216, 243, 287, 297, 312, 358, 378, 405, 428, 540, 544, 563, 578, 582, 598, 641, 656, 902, 903, 912, 944, 969, 1022, 1323, 1330], "q = (1, 0, 0)": [38, 47, 62, 76, 145, 173, 181, 212, 212, 236, 290, 298, 314, 359, 373, 408, 428, 540, 546, 567, 574, 581, 603, 646, 655, 903, 907, 913, 933, 967, 1022, 1314, 1349], "q = (0, 0, 1/2)": [82, 83, 85, 113, 134, 161, 166, 196, 227, 237, 289, 290, 351, 352, 384, 386, 402, 527, 543, 571, 576, 601, 611, 655, 677, 896, 908, 909, 951, 971, 1079, 1320, 1323], "q = (1/2, 1/2, 1/2)": [84, 84, 93, 120, 130, 161, 165, 197, 233, 234, 289, 291, 349, 361, 381, 384, 397, 524, 547, 564, 581, 594, 608, 652, 679, 897, 908, 908, 952, 978, 1065, 1323, 1326], "q = (1, 0, 1/2)": [88, 92, 98, 126, 126, 159, 164, 199, 228, 238, 287, 294, 342, 370, 380, 383, 393, 522, 549, 559, 586, 593, 599, 650, 682, 898, 907, 910, 950, 982, 1055, 1325, 1332]}, "dispersion_cm-1": {"(ζ, 0, 0)": {"ζ = 0": [0, 0, 0, 85, 138, 171, 173, 219, 221, 250, 287, 298, 310, 358, 378, 403, 430, 541, 546, 559, 585, 589, 594, 641, 657, 900, 902, 908, 947, 972, 1022, 1320, 1343], "ζ = 1/2*": [28, 33, 44, 82, 138, 173, 178, 215, 218, 242, 289, 298, 313, 358, 377, 404, 427, 540, 546, 563, 579, 585, 600, 643, 656, 901, 903, 908, 943, 970, 1022, 1317, 1346], "ζ = 1": [38, 47, 62, 76, 145, 173, 181, 212, 212, 236, 290, 298, 314, 359, 373, 408, 428, 540, 546, 567, 574, 581, 603, 646, 655, 903, 907, 913, 933, 967, 1022, 1314, 1349]}, "(0, ζ, 0)": {"ζ = 0": [0, 0, 0, 85, 141, 171, 173, 218, 221, 251, 287, 296, 310, 358, 378, 408, 428, 541, 542, 559, 577, 585, 602, 633, 657, 902, 903, 916, 947, 967, 1022, 1320, 1321], "ζ = 1/2*": [15, 47, 54, 70, 144, 172, 177, 215, 215, 243, 288, 296, 313, 359, 377, 409, 429, 540, 543, 563, 571, 582, 602, 639, 656, 903, 904, 915, 942, 967, 1022, 1316, 1332], "ζ = 1": [38, 47, 62, 76, 145, 173, 181, 212, 212, 236, 290, 298, 314, 359, 373, 408, 428, 540, 546, 567, 574, 581, 603, 646, 655, 903, 907, 913, 933, 967, 1022, 1314, 1349]}, "(0, 0, ζ)": {"ζ = 0": [0, 0, 0, 85, 138, 171, 173, 221, 224, 250, 287, 310, 330, 358, 378, 403, 429, 541, 542, 559, 585, 594, 594, 657, 687, 900, 902, 908, 947, 1022, 1081, 1320, 1323], "ζ = 1/4*": [15, 53, 97, 100, 130, 178, 179, 201, 206, 246, 265, 331, 342, 350, 384, 389, 407, 529, 544, 580, 582, 596, 600, 636, 694, 896, 898, 919, 949, 995, 1084, 1320, 1323], "ζ = 1/2": [82, 83, 85, 113, 134, 161, 166, 196, 227, 237, 289, 290, 351, 352, 384, 386, 402, 527, 543, 571, 576, 601, 611, 655, 677, 896, 908, 909, 951, 971, 1079, 1320, 1323]}}, "density_of_states": {"bin_width_cm-1": 100, "percent_of_modes": [10, 14, 11, 14, 4, 16, 8, 0, 3, 12, 3, 0, 0, 6]}, "mean_frequency_cm-1": 514, "mean_frequency_by_element_cm-1": {"Pd": 249, "S": 635, "O": 517}, "debye_temperature_of_the_mean_frequency_K": 987, "widest_gap_cm-1": 229, "branch_groups": [{"branches": 17, "range_cm-1": [0, 431], "kinetic_energy_percent": {"O": 70, "Pd": 16, "S": 14}}, {"branches": 2, "range_cm-1": [521, 550], "kinetic_energy_percent": {"O": 75, "S": 24}}, {"branches": 6, "range_cm-1": [559, 715], "kinetic_energy_percent": {"O": 85, "S": 11}}, {"branches": 3, "range_cm-1": [893, 922], "kinetic_energy_percent": {"O": 83, "S": 17}}, {"branches": 1, "range_cm-1": [933, 952], "kinetic_energy_percent": {"O": 59, "S": 41}}, {"branches": 2, "range_cm-1": [967, 1085], "kinetic_energy_percent": {"O": 64, "S": 35}}, {"branches": 2, "range_cm-1": [1314, 1351], "kinetic_energy_percent": {"O": 60, "S": 40}}], "zero_point_energy_meV_per_atom": 95.7, "vibrational_free_energy_meV_per_atom": {"50 K": 95, "100 K": 94, "200 K": 85, "298 K": 71, "600 K": -3, "1000 K": -151}, "vibrational_entropy_J_per_K_mol_atoms": {"50 K": 1.9, "100 K": 4.9, "200 K": 11.1, "298 K": 16.6, "600 K": 29.7, "1000 K": 41.1}, "isochoric_heat_capacity_J_per_K_mol_atoms": {"50 K": 2.8, "100 K": 6.3, "200 K": 11.9, "298 K": 15.7, "600 K": 21.3, "1000 K": 23.4}, "isochoric_specific_heat_at_298_K_J_per_g_K": 0.578, "mean_on_site_force_constant_N_per_m": {"Pd": 596, "S": 1089, "O": 359}, "rms_displacement_along_one_axis_at_298_K_Å": null, "rms_displacement_along_one_axis_at_0_K_Å": null, "rms_displacement_by_axis_at_298_K_Å": null}, "ground_state": {"method": "r²SCAN+rVV10", "program": "dft", "energy_above_hull_meV_per_atom": 0, "magnetic_order": "none"}, "notes_on_the_results": {"notes": ["No mode is imaginary at the wavevectors that were calculated. Between them the interpolation dips to 16i cm⁻¹ in a few modes, which is probably its own error. Calculated directly at q = (0, 0, 1/6), where it gave 13i, the lowest mode is 22 cm⁻¹.", "The zone's boundary is listed only where a wave doubles the cell. The softest mode there has 42% of its kinetic energy on O, 37% on Pd and 21% on S.", "The displacements are unsettled and may be far off, and the sums at 50 to 200 K are less sure than the rest, since they rest on the longest waves, which the interpolation makes too soft.", "The remaining notes are on the crystal's structure and ground state.", "The crystal's relaxation moved far from the starting structure.", "Learned potentials relaxed some other structures of this formula and put them higher, and DFT didn't calculate them, so one may still be lower."]}, "run_times": {"this_property": ["r²SCAN+rVV10 single point (11 atoms, 192 k-points): 20 s on 4 vCPUs (AMD EPYC).", "r²SCAN+rVV10 single point, 102 runs: from 7 s (11 atoms, 192 k-points) to 80 s (66 atoms, 32 k-points) on 16 vCPUs, summing to 31 min.", "r²SCAN DFPT permittivity and Born charges with their ground state (11 atoms, 105 k-points, further k-points of its own for the field's response): 16 s on 16 vCPUs (AMD EPYC).", "phonopy, phonon spectrum and thermal properties from given force constants (11 atoms): 4 s on 4 vCPUs (AMD EPYC).", "phonopy, phonon density of states from given force constants (11 atoms): 3 s on 4 vCPUs (AMD EPYC).", "phonopy, phonon dispersion from given force constants (11 atoms): 2 s on 4 vCPUs (AMD EPYC).", "Together these used 8.4 vCPU-hours."]}}